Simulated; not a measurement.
{"formula": "C6H7BrO3", "space_group": "P2_12_12_1", "property": "spin–orbit splittings at the band edges", "method": {"name": "r²SCAN with spin–orbit coupling", "program": "dft", "known_error": "In our tests on 11 semiconductors with no atom heavier than tellurium, r²SCAN's split-off energies were typically 5% under the measured ones (in Carrier and Wei, arXiv:cond-mat/0403409), while its gaps are usually too narrow, and its spin splittings have had only one test against measurement (Sakano et al., arXiv:1205.3005)."}, "notes": ["The bands, and so the gap, were made self-consistent with spin–orbit coupling, with no atom moved.", "The remaining notes are on the crystal's structure and ground state.", "In a crystal of molecules, the gap in r²SCAN+rVV10 was typically 35 to 45% narrower than by G₀W₀ in our tests."], "structure": {"cell": {"a": 6.341, "b": 8.372, "c": 12.366}, "sites": [["C", "4a", 0.0235, 0.1794, 0.1755], ["C", "4a", 0.0422, 0.5949, 0.4089], ["C", "4a", 0.1025, 0.4437, 0.8282], ["C", "4a", 0.1147, 0.7229, 0.2307], ["C", "4a", 0.1725, 0.3553, 0.7331], ["C", "4a", 0.2374, 0.4643, 0.9278], ["H", "4a", 0.0653, 0.9589, 0.6573], ["H", "4a", 0.0922, 0.2513, 0.3917], ["H", "4a", 0.0552, 0.3065, 0.6779], ["H", "4a", 0.1363, 0.8533, 0.23], ["H", "4a", 0.1842, 0.2231, 0.1806], ["H", "4a", 0.1672, 0.3969, 0.9949], ["H", "4a", 0.1613, 0.6483, 0.0226], ["O", "4a", 0.0158, 0.6733, 0.132], ["O", "4a", 0.1795, 0.5268, 0.7352], ["O", "4a", 0.2369, 0.6296, 0.9536], ["Br", "4a", 0.1533, 0.0412, 0.9791]], "relaxed_in": "r²SCAN+rVV10", "starting_structure": "a measured one from the Crystallography Open Database"}, "values": {"r²SCAN_gap_without_the_coupling_eV": 4.43, "r²SCAN_gap_with_the_coupling_eV": 4.42, "valence_top_at": "Γ", "conduction_bottom_at": "Γ", "valence_spin_splitting_meV": 0, "valence_spin_splitting_coefficient_α_eV_Å": "under 0.05", "conduction_spin_splitting_meV": 0, "conduction_spin_splitting_coefficient_α_eV_Å": "under 0.05"}, "ground_state": {"method": "r²SCAN+rVV10", "program": "dft", "energy_above_hull_meV_per_atom": 347, "magnetic_order": "none"}, "notes_on_the_results": {"notes": ["Without the coupling, neither edge is a threefold level that lies clear of the other bands, so no split-off energy is given.", "Spins at the valence edge: the band's two branches lie within 1 meV of each other. Near Γ they have no splitting that is linear in k, or one with a coefficient under 0.05 eV Å. The fit gives about 0.033, which is too small to be resolved here.", "Spins at the conduction edge: the band's two branches lie within 1 meV of each other. Near Γ they have no splitting that is linear in k, or one with a coefficient under 0.05 eV Å. The fit gives about 0.034, which is too small to be resolved here.", "The remaining notes are on the crystal's structure and ground state.", "Its volume ends 5% smaller than in the measured structure from which it began. The calculation leaves out thermal and zero-point expansion."]}, "run_times": {"this_property": ["r²SCAN single point, 2 runs (68 atoms): 13 s (18 k-points) and 17 s (72 k-points) on 16 vCPUs.", "r²SCAN single point with band energies, 2 runs (68 atoms, 18 k-points): 9 s (bands at 4 k-points) and 26 s (bands at 36 k-points) on 16 vCPUs (AMD EPYC).", "r²SCAN+SOC single point with band energies (68 atoms, 18 k-points, with a search for the band edges over many further k-points): 2.6 min on 16 vCPUs (AMD EPYC).", "Together these used 58 vCPU-minutes."]}}